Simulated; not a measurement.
{"formula": "NaSr2OsO6", "space_group": "P2_1/c", "property": "Mössbauer parameters", "of": {"nucleus": "189Os"}, "method": {"name": "r²SCAN", "program": "dft", "known_error": "These runs use the DFT code's usual PAW data, as the ground state did."}, "notes": ["The parameters are for atoms at rest. Velocities are for the γ ray of 36.2 keV. The coupling is eQVzz, for the ground level's tabulated quadrupole moment Q of +860 mb (Stone, IAEA, INDC(NDS)-0833, 2021).", "The hyperfine field rests on the calculated magnetic order, leaves out its orbital and dipolar parts, which can be as large, and isn't given as a value. It has hardly been tested at this nucleus, and may be several times off.", "The isomer shift is against a source of ¹⁸⁹Ir, from the density at the nucleus by a straight line that is fitted to the measured shifts of 5 sites. So few sites, none of them in an alloy, make the known error itself unsure, and three of them are complex ions, which we calculated in salts of our own choice. We haven't compared this nucleus's calculated couplings with measured ones.", "Spin–orbit coupling is left out, which can move the gradients at and beside Os. In our tests it moved some heavy elements' by next to nothing, and Bi's in Bi₂Se₃ by over half.", "The gradients are those of the magnetic state, whose order, uneven filling of the orbitals or slight distortion can give a site a gradient or an asymmetry that the structure's symmetry forbids.", "The gradient at Os depends on how its open d shell is filled, which spin–orbit coupling, left out here, can change. In our tests on four salts of Fe with nearly degenerate d orbitals, the splittings were mostly 1.6 to 3 times too large.", "The remaining notes are on the crystal's structure and ground state.", "Without a U, r²SCAN can turn an insulating oxide or halide with moments into a metal.", "The magnetic orders were compared without spin–orbit coupling, which is strong on Os, and can change which is lowest.", "r²SCAN can give a metal moments that are too large, or that the real one lacks, and can choose the wrong order."], "caution": "The crystal's structure or ground state is in some doubt; see the notes after the results.", "structure": {"cell": {"a": 5.665, "b": 5.828, "c": 9.935, "beta": 125.24}, "sites": [["Na", "2a", 0, 0, 0], ["Sr", "4e", 0.2567, 0.0521, 0.7462], ["Os", "2d", 0.5, 0, 0.5], ["O", "4e", 0.1967, 0.0221, 0.273], ["O", "4e", 0.2635, 0.6801, 0.0371], ["O", "4e", 0.3697, 0.2347, 0.042]], "relaxed_in": "r²SCAN", "starting_structure": "a calculated one from the Open Quantum Materials Database"}, "values": {"sites": {"Os": {"isomer_shift_mm_per_s": -1.97, "quadrupole_coupling_mm_per_s": 14.01, "Vzz_1e21_V_per_m2": 19.7, "asymmetry": 0.28, "Vzz_axis": "at 20° to its shortest bond (to O)", "contact_hyperfine_field_T": null}}}, "ground_state": {"method": "r²SCAN", "program": "dft", "energy_above_hull_meV_per_atom": 0, "magnetic_order": "ferromagnetic"}, "notes_on_the_results": {"notes": ["At Os the calculation gives a contact hyperfine field of −37.8 T, counted as positive along the crystal's net spin moment.", "By Löwdin's projections in the DFT code, Os's d orbitals hold 5.47 electrons, and dxy + dx²−y² − (dxz + dyz)/2 − dz² is +0.30, with z along the axis of Vzz. These counts move charge from anions to cations, so they compare only between sites with like neighbours, and to about 0.03 electron. A positive imbalance makes Vzz more positive, but uneven p orbitals, which aren't counted, often outweigh it.", "The remaining notes are on the crystal's structure and ground state.", "Learned potentials relaxed some other structures of this formula and put them higher, and DFT didn't calculate them, so one may still be lower."]}, "run_times": {"this_property": ["r²SCAN single point with electric field gradients (20 atoms, 672 k-points, spin-polarised): 3.8 min on 16 vCPUs (Intel Xeon).", "r²SCAN single point with electric field gradients on a coarser k-mesh as a check (20 atoms, 350 k-points, spin-polarised): 74 s on 16 vCPUs (Intel Xeon).", "r²SCAN single point (20 atoms, 336 k-points, spin-polarised): 91 s on 16 vCPUs (AMD EPYC).", "Together these used 1.7 vCPU-hours."]}}